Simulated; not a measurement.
{"formula": "Ni3S2", "space_group": "P-42_1m", "property": "relaxed structure and formation energy", "method": {"name": "r²SCAN", "program": "dft", "known_error": "On magnetic metals in our tests, it missed measured formation enthalpies by 0.08 eV per atom and volumes by 2% on average. Its competing phases and elements may have used any of our builds. Put on one zero, their energies agreed within 0.13 meV per atom in nine of ten, but about one magnetic run in fifty ended in another state."}, "notes": ["A learned potential took the relaxation's first steps, and DFT finished it. No distortion of lower symmetry was looked for, except any that an order of spins or orbitals brings, so the crystal may be unstable against one.", "The hull is built from a list of measured and predicted phases of these elements, in the same method. Most of those were relaxed by a learned potential and then loosely by DFT, which in a few left the potential's cell as it was.", "In our tests the cohesive energies of 22 transition metals missed by 0.4 eV per atom on average, and a compound carries its elements' errors in proportion.", "The states at the Fermi level are averaged over about 0.1 eV.", "A label such as Ni1 counts that element's sites, in the structure's order.", "The formation energy is relative to ferromagnetic fcc Ni and orthorhombic S₈."], "caution": "Some of these results are doubtful; see the notes after them.", "values": {"formation_energy_eV_per_atom": -0.392, "energy_above_hull_meV_per_atom": 40, "cohesive_energy_eV_per_atom": 4.37, "band_gap_eV": 0.0, "states_at_fermi_level_per_eV_per_atom": 0.67, "unenhanced_sommerfeld_coefficient_mJ_per_K2_per_mol_of_atoms": 1.57, "density_g_per_cm3": 5.98, "volume_Å3_per_atom": 13.34, "magnetic_order": "ferromagnetic", "kind_of_order_is_decided_in_this_method": false, "net_moment_μB_per_formula_unit": 0.29, "dimensions_of_bonding": 3, "is_polar": false, "nearest_neighbours_Å": {"Ni–S": 2.19}, "neighbours": {"Ni1": "4 S at 2.33 Å and 4 Ni at 2.48 Å", "Ni2": "4 S (1 at 2.19, 1 at 2.20 and 2 at 2.21 Å) and 3 Ni (1 at 2.45 and 2 at 2.48 Å) [NiS₄ tetrahedron, angles 107 to 115°]", "S": "6 Ni at 2.19 to 2.33 Å"}, "lowest_mixture_of_other_formulas": [{"formula": "NiS", "space_group": "P6_3/mmc", "share_of_atoms": 0.8, "formation_energy_eV_per_atom": -0.486}, {"formula": "Ni", "share_of_atoms": 0.2}], "energy_above_that_mixture_meV_per_atom": -3}, "measured": ["Measured on Ni3S2 (R32): Sommerfeld coefficient 1.62 mJ/(K² mol of atoms) (at low temperatures, by heat-pulse calorimetry).", "Measured on Ni3S2 (R32): band gap 0 eV (a metal, no gap).", "Measured on Ni3S2 (R32): cohesive energy 4.3 eV per atom.", "Measured on Ni3S2 (hexagonal, R32): density 5.87 g/cm³ (298 K).", "Measured on Ni3S2 (heazlewoodite, R32): density 5.82 g/cm³ (measured specific gravity, natural mineral).", "Measured on Ni3S2 (heazlewoodite, R32): formation enthalpy -48.5 kcal/mol, or -0.421 eV/atom.", "Measured on Ni3S2 (phase not stated): formation enthalpy -199 kJ/mol (298 K, from rhombic sulfur).", "Measured on Ni3S2 (R32): formation enthalpy -202.9 kJ/mol (298 K).", "Measured on Ni3S2 (R32): volume 13.60 Å³/atom (diffraction).", "Measured on Ni3S2 (R32): volume 13.50 Å³/atom (diffraction)."], "structure": {"cell": {"a": 5.998, "c": 3.707}, "sites": [["Ni", "2a", 0, 0, 0], ["Ni", "4e", 0.1445, 0.6445, 0.2509], ["S", "4e", 0.2837, 0.7837, 0.753]], "relaxed_in": "r²SCAN", "before_relaxation": {"source": "a calculated one from the Open Quantum Materials Database", "space_group": "P-42_1m", "cell": {"a": 6.043, "c": 3.739}, "sites": [["Ni", "2a", 0, 0, 0], ["Ni", "4e", 0.1446, 0.6446, 0.2519], ["S", "4e", 0.2837, 0.7837, 0.7536]]}}, "notes_on_the_results": {"notes": ["Through its 4 S, Ni1 shares edges with 4 Ni, and corners with 12 Ni (Ni–S–Ni 105 to 131°). Through its 4 S, Ni2 shares edges with 3 Ni, and corners with 14 Ni (Ni–S–Ni 105 to 128°).", "The crystal lies 40 meV per atom above another structure of this formula, a measured one (COD 9000564) in space group R32. That structure has a formation energy of −0.432 eV per atom and 13.1 Å³ per atom, and is listed with 5 atoms in its primitive cell. On its own mesh of k-points, that structure's gap is zero in r²SCAN.", "The magnetic order is undecided, since the lowest states are too close to rank with confidence. DFT often gives a metal weak moments that the real one lacks, so this one's may not be real."]}, "run_times": {"relaxation_and_ground_state": ["The learned potential PET-OMat, first guess at the structure, which DFT may not use (10 atoms): 9 s on 4 vCPUs (AMD EPYC).", "r²SCAN single point, 16 runs (10 atoms): from 17 s (350 k-points, light settings) to 2.2 min (350 k-points, spin-polarised, light settings) on 4 vCPUs (Intel Xeon), summing to 13 min.", "r²SCAN single point, 10 runs (spin-polarised, light settings): from 16 s to 1.9 min (both of those: 20 atoms, 192 k-points) on 16 vCPUs (Intel Xeon), summing to 9.8 min.", "r²SCAN relaxation (10 atoms, 300 k-points, 6 steps): 26 s on 4 vCPUs (Intel Xeon).", "r²SCAN single point with band energies (10 atoms, 648 k-points, bands at 165 k-points, spin-polarised): 64 s on 16 vCPUs (Intel Xeon).", "Together these used 3.8 vCPU-hours."]}}